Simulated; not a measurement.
{"subject": "A step of wet etching: the W–O bond of WO₂(OH)–OWO₂OH, attacked in water by F⁻, with 2 further water molecules", "context": "The cluster is a free molecule that stands for one site of WO₃, as on the metal in an oxidising bath, with no lattice to hold it. A metal starts with at most four neighbours here, fewer than it has in many solids, and so may react far more easily than its film. Its levels include its uptake of water, which is taken to be fast, so they aren't like for like with a nonmetal's. It can take up only the case's own few waters, which it shares with any second metal, so it may still have too few. The etchant is met in ammonium fluoride and buffered HF. Clusters and etchants are crossed systematically, so this needn't be a workable etch, and one step's rate isn't a film's etch rate.", "cluster_smiles": "[O]=[W](=[O])([OH])[O:2][W:1](=[O])(=[O])[OH]", "etchant_smiles": "[F-:3]", "numbered_atoms": "1 is the centre, 2 leaves it, and 3 or an atom like it attacks. Protons on N, O, S and halogens are free to move, so the names are of the starting forms.", "total_charge": -1, "method": {"search": "A learned potential (OrbMol-v2), with a correction for the solvent that we fitted to DFT, searched at random for the complexes, intermediates and saddles, with protons passing directly or by way of the other molecules. It kept only paths on which the named etchant breaks the named bond, though a water may bind the centre too, and which leave the cluster's other bonds whole. So an attack by another of the molecules, on another bond or on a capping group may be faster. It also left out structures with a further bridge to a metal, which can be much lower. Most of that search ran on a quicker network that we taught to copy the potential, which then refined the lowest. A second search tried more of the waters on each metal, and other ways of sharing them and their protons, at the minima and saddles of the likelier paths, and a third did so again at those that then seemed to decide the barrier. DFT converged those that seemed clearly lower, and ωB97M-V chose among them. B3LYP-D4 binds each of a metal's ligands about 10 kJ/mol more weakly than ωB97M-V. That, and its liking for H₃O⁺, were then allowed for in choosing those forms, the paths and the side wells. All structures are closed shells, so no path by way of radicals, or of the solid's own electrons and holes, was searched.", "structures_and_vibrations": "B3LYP-D4 in PySCF, in a C-PCM continuum of water with SMD's radii (but at least 2 Å for metals), then converged the lowest candidates, followed each saddle downhill to both its ends by relaxations in short steps, and gave the vibrations, by differences of its forces. Its basis is def2-SVP on H to F, and def2-TZVP on heavier atoms without the main groups' f functions, with diffuse functions on N, chalcogens and halogens. Every structure, vibration and energy here is from DFT or beyond. ", "energies": "Final energies are single points by PySCF, in the def2-TZVPD basis with density fitting, in SMD's continuum of water at 25 °C, with SMD18's radii for Br and I and at least 2 Å for each metal. Elements past Kr have def2's scalar-relativistic core potentials, and there is no other relativity, no spin–orbit coupling and no counterpoise correction. The second continuum is C-PCM, with 1.2 times the van der Waals radii (1.32 Å for H, and at least 2.4 Å for metals) and no surface tensions. The values in a vacuum are on the same structures. There most ions with two or more negative charges don't bind their last electrons, which only the basis holds in. CCSD(T) is a composite estimate of its basis limit in a vacuum, with ωB97M-V's solvation energy added: Hartree–Fock in quadruple zeta, MP2's correlation extrapolated from triple and quadruple zeta (both by PySCF), and Psi4's DLPNO-CCSD(T) less its local MP2 in triple zeta, with its normal cut-offs, but for a tight one on pairs and looser ones on triples. The bases are jun-cc-pV(n+d)Z for H, B to F and Al to Cl, cc-pwCVnZ for the d block, and aug-cc-pwCVnZ less its highest diffuse shell for the heavier p block, with core potentials from Cu on. The d block's outer cores and the heavier p block's d shells are correlated, and other cores are frozen. On 14 small reactions of ours, the local approximation was 0.014 eV (0.6% of their mean size) from canonical CCSD(T) on average, and at most 0.04 eV (3%), and bound every complex a little too weakly.", "charges_and_bond_orders": "Charges, Wiberg's bond orders (both in intrinsic atomic orbitals) and frontier levels are ωB97M-V's in SMD. Atoms are numbered by their lines in that point's own structure, and angles are in degrees.", "free_energies": "A free energy adds to each method's energy the zero-point and thermal terms of a rigid rotor and harmonic oscillator, with Grimme's free-rotor entropy for soft modes, at 1 mol/L. Each state is the lowest arrangement that was found for it, with no symmetry number or entropy of conformers, so values are for one bond. Changes of conformer and of hydrogen bonds, the moves of protons away from an intermediate's centre or within the reactants' and products' complexes, and a metal's uptake of water are all taken to be fast.", "barriers_and_rates": "The barrier is the largest rise in free energy along the path, from the separate reactants, their complex, or any intermediate that is reached before that rise's top. B3LYP-D4, with estimated thermal terms, judges which minima off the path are so reached. But where such a minimum seemed deep enough to raise the barrier, and its way in lay within about 30 kJ/mol of that top, ωB97M-V at 25 °C settles it for all methods. Every method's barrier is along the path that is lowest by ωB97M-V, which needn't be its own lowest. Rates are Eyring's, with no tunnelling or recrossing. The continuum is that of pure water at 25 °C at every temperature, which is a rough stand-in for a hot or concentrated bath, and its own entropy is counted in the energy. Bringing molecules together costs a gas's entropy here, so a barrier from the separate reactants probably grows too fast with temperature, by roughly 15 kJ/mol in 100 K, and these rates give no reliable activation energy."}, "known_errors": "These calculations missed their check against measurements, in every method. On 31 measured rates of molecules in water, ωB97M-V's barriers are 13 kJ/mol (17%) off on average, which is over a hundredfold in rate. It orders 49 of 53 clearly different pairs of molecules' rates rightly, but its differences are about as far off as the measured ones are large. Against 19 etch rates of Si, Ge and their compounds, each taken as one site's barrier, it's 27 kJ/mol (30%) off, and orders only 16 of 21 clear pairs rightly, so it doesn't predict selectivities. Its 22 activation energies are 30 kJ/mol (51%) too low on average. No molecule tested an oxidation, fluoride's attack on Si, or any bond of Si or Ge but Si–O, and nothing tested HfO₂, ZrO₂, a low-k film or any III–V compound but AlN. For metals, ωB97M-V's barriers are 15 kJ/mol (29%) too low on average for eight exchanges on dissolved Al and Ga. Against nine etch rates of metals' oxides they are 44 (54%) too low, and order only 8 of 14 clear pairs rightly. In our own tests, three new searches in place of the one, with an earlier and less thorough way of following them up, moved 102 barriers by 4 kJ/mol (6%) on average, 13 of them by over 10, and by at most 26. Converging and vibrating the structures again in a triple-zeta basis on every atom moved 21 smaller cases' barriers by 1.2 kJ/mol (1.4%) on average, and by at most 4. The forces leave out the grid's response. Adding it, on a finer grid, moved 34 structures' free energies by 0.3 kJ/mol on average (0.4% of a typical barrier), and by at most 3.", "separate_reactants": {"about": "The zero of every level is the cluster alone at 1 mol/L, and the etchant together with its waters at 1 mol/L, each in the continuum. Its metal has taken up no more water there, so the other levels include any that it then binds.", "cluster": {"centre": "W6", "centre's_charge": 2.16, "centre's_neighbours": [{"atoms": "W6–O5", "group": "O(W), which leaves", "length_ang": 1.892, "bond_order": 0.8, "charge": -0.81, "hydrogen_bonds_accepted": 0}, {"atoms": "W6–O7", "group": "OH", "length_ang": 1.877, "bond_order": 0.91, "charge": -0.78, "hydrogen_bonds_accepted": 0, "angle_from_the_leaving_atom": 113}, {"atoms": "W6–O8", "group": "O", "length_ang": 1.726, "bond_order": 1.68, "charge": -0.71, "hydrogen_bonds_accepted": 0, "angle_from_the_leaving_atom": 110}, {"atoms": "W6–O9", "group": "O", "length_ang": 1.725, "bond_order": 1.69, "charge": -0.71, "hydrogen_bonds_accepted": 0, "angle_from_the_leaving_atom": 109}], "highest_filled_eV": -11.31, "lowest_empty_eV": 0.129, "imaginary_modes_counted_as_real_per_cm": ["20i"]}, "etchant_with_its_waters": {"molecules": "F⁻ + 2 H₂O", "highest_filled_eV": -10.877, "imaginary_modes_counted_as_real_per_cm": ["32i"]}}, "mechanism": "binding first: the metal takes a new group, beside its waters or in place of one, and the bond breaks afterwards", "lowest_path_found": [{"point": "the reactants' complex", "molecules": "W₂H₅O₉⁻ + HF", "free_energy_at_25_C_kJ_per_mol": {"ωB97M-V": -59.7, "PBE0-D3(BJ)": -55.9, "r²SCAN-D4": -70.7, "LC-ωPBE-D3(BJ)": -55.8, "ωB97M-V in C-PCM": -94.9}, "energy_without_thermal_terms_by_ωB97M-V_kJ_per_mol": -134.1, "centre": "W6", "centre's_charge": 2.05, "centre's_neighbours": [{"atoms": "W6–O5", "group": "O(W), which leaves", "length_ang": 1.968, "bond_order": 0.65, "charge": -0.84, "hydrogen_bonds_accepted": 0}, {"atoms": "W6–O7", "group": "O", "length_ang": 1.734, "bond_order": 1.68, "charge": -0.7, "hydrogen_bonds_accepted": 0, "angle_from_the_leaving_atom": 99}, {"atoms": "W6–O8", "group": "OH₂", "length_ang": 2.333, "bond_order": 0.22, "charge": -0.74, "hydrogen_bonds_accepted": 0, "angle_from_the_leaving_atom": 83}, {"atoms": "W6–O9", "group": "O", "length_ang": 1.736, "bond_order": 1.66, "charge": -0.72, "hydrogen_bonds_accepted": 0, "angle_from_the_leaving_atom": 97}, {"atoms": "W6–O11", "group": "OH₂", "length_ang": 2.34, "bond_order": 0.22, "charge": -0.73, "hydrogen_bonds_accepted": 0, "angle_from_the_leaving_atom": 78}, {"atoms": "W6–O12", "group": "OH", "length_ang": 1.936, "bond_order": 0.77, "charge": -0.84, "hydrogen_bonds_accepted": 0, "angle_from_the_leaving_atom": 153}]}, {"point": "saddle 1", "what": "Between the two ends of its descents, W6–F10 forms.", "unstable_mode_per_cm": "104i", "that_mode_mostly_changes": ["W6–F10"], "free_energy_at_25_C_kJ_per_mol": {"ωB97M-V": -48.9, "PBE0-D3(BJ)": -38.1, "r²SCAN-D4": -58.2, "LC-ωPBE-D3(BJ)": -43.9, "ωB97M-V in C-PCM": -94.1}, "energy_without_thermal_terms_by_ωB97M-V_kJ_per_mol": -131.6, "centre": "W6", "centre's_charge": 2.11, "centre's_neighbours": [{"atoms": "W6–O5", "group": "O(W), which leaves", "length_ang": 1.85, "bond_order": 0.94, "charge": -0.82, "hydrogen_bonds_accepted": 0}, {"atoms": "W6–O7", "group": "OH", "length_ang": 1.894, "bond_order": 0.87, "charge": -0.81, "hydrogen_bonds_accepted": 0, "angle_from_the_leaving_atom": 115}, {"atoms": "W6–O8", "group": "O", "length_ang": 1.739, "bond_order": 1.59, "charge": -0.77, "hydrogen_bonds_accepted": 0, "angle_from_the_leaving_atom": 110}, {"atoms": "W6–O9", "group": "O", "length_ang": 1.734, "bond_order": 1.65, "charge": -0.73, "hydrogen_bonds_accepted": 0, "angle_from_the_leaving_atom": 107}, {"atoms": "W6–F10", "group": "F", "length_ang": 2.851, "bond_order": 0.06, "charge": -0.7, "hydrogen_bonds_accepted": 3, "angle_from_the_leaving_atom": 79}]}, {"point": "intermediate 1", "what": "an intermediate with the bond whole, and a new group other than water on the metal", "molecules": "W₂H₄O₈F⁻ + H₂O", "free_energy_at_25_C_kJ_per_mol": {"ωB97M-V": -85.2, "PBE0-D3(BJ)": -79.0, "r²SCAN-D4": -94.4, "LC-ωPBE-D3(BJ)": -81.2, "ωB97M-V in C-PCM": -124.4}, "energy_without_thermal_terms_by_ωB97M-V_kJ_per_mol": -164.7, "centre": "W6", "centre's_charge": 2.1, "centre's_neighbours": [{"atoms": "W6–O5", "group": "O(W), which leaves", "length_ang": 1.93, "bond_order": 0.73, "charge": -0.84, "hydrogen_bonds_accepted": 0}, {"atoms": "W6–O7", "group": "O", "length_ang": 1.735, "bond_order": 1.67, "charge": -0.71, "hydrogen_bonds_accepted": 0, "angle_from_the_leaving_atom": 99}, {"atoms": "W6–O8", "group": "O", "length_ang": 1.732, "bond_order": 1.68, "charge": -0.7, "hydrogen_bonds_accepted": 0, "angle_from_the_leaving_atom": 99}, {"atoms": "W6–O9", "group": "OH₂", "length_ang": 2.258, "bond_order": 0.26, "charge": -0.75, "hydrogen_bonds_accepted": 0, "angle_from_the_leaving_atom": 83}, {"atoms": "W6–F10", "group": "F", "length_ang": 1.932, "bond_order": 0.59, "charge": -0.57, "hydrogen_bonds_accepted": 0, "angle_from_the_leaving_atom": 154}, {"atoms": "W6–O11", "group": "OH₂", "length_ang": 2.34, "bond_order": 0.21, "charge": -0.75, "hydrogen_bonds_accepted": 0, "angle_from_the_leaving_atom": 83}]}, {"point": "saddle 2", "what": "Between the two ends of its descents, W6–O5 breaks and H17 moves from O11 to O12.", "unstable_mode_per_cm": "657i", "that_mode_mostly_changes": ["O11–H17", "O12–H17"], "free_energy_at_25_C_kJ_per_mol": {"ωB97M-V": -47.8, "PBE0-D3(BJ)": -45.7, "r²SCAN-D4": -65.5, "LC-ωPBE-D3(BJ)": -45.8, "ωB97M-V in C-PCM": -90.6}, "energy_without_thermal_terms_by_ωB97M-V_kJ_per_mol": -114.0, "centre": "W6", "centre's_charge": 2.1, "centre's_neighbours": [{"atoms": "W6–O5", "group": "O(W), which leaves", "length_ang": 2.515, "bond_order": 0.15, "charge": -0.79, "hydrogen_bonds_accepted": 0}, {"atoms": "W6–O7", "group": "O", "length_ang": 1.731, "bond_order": 1.68, "charge": -0.71, "hydrogen_bonds_accepted": 0, "angle_from_the_leaving_atom": 173}, {"atoms": "W6–O8", "group": "O", "length_ang": 1.754, "bond_order": 1.56, "charge": -0.72, "hydrogen_bonds_accepted": 1, "angle_from_the_leaving_atom": 82}, {"atoms": "W6–O9", "group": "OH", "length_ang": 1.931, "bond_order": 0.78, "charge": -0.83, "hydrogen_bonds_accepted": 0, "angle_from_the_leaving_atom": 79}, {"atoms": "W6–F10", "group": "F", "length_ang": 1.993, "bond_order": 0.48, "charge": -0.64, "hydrogen_bonds_accepted": 0, "angle_from_the_leaving_atom": 75}, {"atoms": "W6–O11", "group": "OH", "length_ang": 2.061, "bond_order": 0.51, "charge": -0.78, "hydrogen_bonds_accepted": 1, "angle_from_the_leaving_atom": 81}], "other_changing_bonds": [{"atoms": "O11–H17", "length_ang": 1.278, "bond_order": 0.35}, {"atoms": "O12–H17", "length_ang": 1.152, "bond_order": 0.48}]}, {"point": "the products' complex", "molecules": "WH₅O₅F + WHO₄⁻", "free_energy_at_25_C_kJ_per_mol": {"ωB97M-V": -67.3, "PBE0-D3(BJ)": -60.0, "r²SCAN-D4": -77.3, "LC-ωPBE-D3(BJ)": -62.6, "ωB97M-V in C-PCM": -106.9}, "energy_without_thermal_terms_by_ωB97M-V_kJ_per_mol": -143.6, "centre": "W6", "centre's_charge": 2.09, "centre's_neighbours": [{"atoms": "W6–O5", "group": "O(W), which leaves", "length_ang": 3.925, "bond_order": 0, "charge": -0.84, "hydrogen_bonds_accepted": 2}, {"atoms": "W6–O7", "group": "O", "length_ang": 1.739, "bond_order": 1.63, "charge": -0.74, "hydrogen_bonds_accepted": 0}, {"atoms": "W6–O8", "group": "O", "length_ang": 1.735, "bond_order": 1.67, "charge": -0.72, "hydrogen_bonds_accepted": 0}, {"atoms": "W6–O9", "group": "OH", "length_ang": 1.904, "bond_order": 0.85, "charge": -0.82, "hydrogen_bonds_accepted": 0}, {"atoms": "W6–F10", "group": "F", "length_ang": 1.94, "bond_order": 0.57, "charge": -0.58, "hydrogen_bonds_accepted": 0}, {"atoms": "W6–O11", "group": "OH₂", "length_ang": 2.305, "bond_order": 0.24, "charge": -0.75, "hydrogen_bonds_accepted": 0}, {"atoms": "W6–O12", "group": "OH₂", "length_ang": 2.333, "bond_order": 0.22, "charge": -0.75, "hydrogen_bonds_accepted": 0}]}], "barrier": {"at_25_C_kJ_per_mol": {"ωB97M-V": 37.4, "PBE0-D3(BJ)": 33.3, "r²SCAN-D4": 29.0, "LC-ωPBE-D3(BJ)": 35.4, "ωB97M-V in C-PCM": 33.8}, "range_over_the_methods_kJ_per_mol": 8.4, "that_range_as_percent_of_ωB97M-V's_barrier": 22, "by_ωB97M-V_it_runs": "from intermediate 1 to saddle 2", "its_parts_by_ωB97M-V_kJ_per_mol": {"energy_in_a_vacuum": 25.7, "the_continuum": 25.0, "zero_point_energy": -16.1, "thermal_enthalpy": -2.6, "minus_T_times_entropy": 5.4}, "the_same_rise_by_the_structures'_B3LYP-D4_kJ_per_mol": 39.8}, "rates": [{"celsius": 25, "barrier_by_ωB97M-V_kJ_per_mol": 37.4, "log10_of_the_rate_per_second_with_1_mol_per_L_of_etchant": {"ωB97M-V": 6.2, "PBE0-D3(BJ)": 7.0, "r²SCAN-D4": 7.7, "LC-ωPBE-D3(BJ)": 6.6, "ωB97M-V in C-PCM": 6.9}}, {"celsius": 80, "barrier_by_ωB97M-V_kJ_per_mol": 38.4, "log10_of_the_rate_per_second_with_1_mol_per_L_of_etchant": {"ωB97M-V": 7.2, "PBE0-D3(BJ)": 7.8, "r²SCAN-D4": 8.4, "LC-ωPBE-D3(BJ)": 7.5, "ωB97M-V in C-PCM": 7.7}}], "net_reaction": {"about": "That bond's reaction with the neutral reagent, between separate molecules in the continuum with no explicit water, each at 1 mol/L but for water, which is pure. Against eight measured equilibria, ωB97M-V's net reactions are 28 kJ/mol (109%) too favourable for the four in which HF replaces a borate's OH, and 6 (47%) off on average for the rest. Against the NBS tables (Wagman et al., J. Phys. Chem. Ref. Data 11, Suppl. 2, 1982), ωB97M-V in SMD hydrates a lone HF 14 kJ/mol (43%) too weakly, and a water 4 kJ/mol (16%) too strongly, which by itself makes the side with HF too high.", "smiles": "F + [O]=[W](=[O])([OH])[O][W](=[O])(=[O])[OH] >> [O]=[W](=[O])([OH])[F] + [O]=[W](=[O])([OH])[OH]", "free_energy_at_25_C_kJ_per_mol": {"ωB97M-V": -12.1, "PBE0-D3(BJ)": -7.8, "r²SCAN-D4": -14.9, "LC-ωPBE-D3(BJ)": -10.4, "CCSD(T)": 1.3, "ωB97M-V in C-PCM": -11.5}, "energy_without_thermal_terms_by_ωB97M-V_kJ_per_mol": -3.3}, "other_saddles_or_held_points": {"about": "These are the structures' own B3LYP-D4 energies, with no thermal terms, above the reactants' complex. None is on the paths above.", "list": [{"between": ["the products' complex", "an intermediate with the bond whole, and a new group other than water on the metal"], "is_a_saddle": true, "energy_kJ_per_mol": 18.7, "changing_bonds_ang": ["O–W 3.24"]}, {"between": ["intermediate 1", "an intermediate with the bond whole, and a new group other than water on the metal"], "is_a_saddle": true, "energy_kJ_per_mol": 28.8, "changing_bonds_ang": ["O–H 1.78", "O–H 1.30", "O–H 1.13"]}]}, "starts_in_the_search": 10660, "series": ["MO₂(OH)–OMO₂OH, in which what changes is the element M", "WO₂(OH)–OWO₂OH with each etchant"], "structures_ang": {"the separate cluster": ["O -0.228 2.588 -0.839", "W -0.956 1.049 -1.123", "O -0.570 0.574 -2.736", "O -2.811 1.260 -0.918", "O -0.239 -0.227 0.076", "W 1.154 -0.671 1.278", "O 2.332 -1.953 0.576", "O 2.083 0.738 1.639", "O 0.449 -1.233 2.748", "H -3.438 0.774 -1.482", "H 2.223 -2.899 0.780"], "the reactants' complex": ["O 1.672 0.923 2.372", "W 0.328 -0.269 2.266", "O 0.381 -1.324 3.665", "O -1.223 0.571 2.228", "O 0.433 -1.257 0.686", "W -0.016 -1.244 -1.230", "O -0.615 -2.865 -1.368", "O 0.326 1.051 -0.986", "O 1.608 -1.325 -1.837", "F 2.456 1.988 0.378", "O -2.025 -0.526 -0.268", "O -0.957 -0.540 -2.769", "H 2.143 1.559 1.267", "H 1.148 1.363 -0.541", "H -0.402 1.542 -0.571", "H -2.557 0.034 -0.857", "H -0.739 0.369 -3.028", "H -1.961 -0.050 0.591"], "saddle 1": ["O 0.401 0.356 3.014", "W 0.145 1.222 1.307", "O -1.076 2.337 1.831", "O 1.594 2.174 1.191", "O -0.275 1.205 -0.628", "W -0.172 0.478 -2.327", "O -1.498 -0.809 -2.743", "O 1.424 -0.149 -2.614", "O -0.427 1.766 -3.458", "F -0.325 -1.879 -0.730", "O 1.426 -0.626 0.666", "O -1.401 -0.473 1.084", "H -1.333 -1.568 -2.128", "H -1.119 -1.128 0.371", "H 2.183 -0.356 0.120", "H 0.880 -1.239 0.089", "H 1.090 -0.326 3.054", "H -1.519 -0.986 1.900"], "intermediate 1": ["O 2.582 0.295 -0.248", "W 1.833 -1.010 0.687", "O 2.818 -2.462 0.560", "O 1.715 -0.527 2.388", "O 0.112 -1.288 -0.036", "W -1.240 -0.637 -1.251", "O -0.934 -1.703 -2.586", "O -2.631 -1.317 -0.475", "O -1.260 1.135 0.149", "F -2.151 0.721 -2.280", "O 0.492 0.746 -1.999", "O -0.586 0.951 2.677", "H 0.246 0.418 2.682", "H -1.003 1.030 1.120", "H 1.332 0.683 -1.478", "H 0.733 0.592 -2.926", "H -1.228 0.429 3.183", "H -0.831 1.946 -0.167"], "saddle 2": ["O -1.767 -2.486 2.180", "W -0.574 -1.404 1.514", "O 1.589 1.594 2.097", "O 0.207 -0.437 2.909", "O -1.307 -0.332 0.326", "W -0.147 0.579 -1.711", "O 0.544 1.076 -3.218", "O 0.966 1.188 -0.500", "O -1.504 1.927 -1.441", "F -1.635 -0.539 -2.424", "O 0.743 -1.278 -1.636", "O 0.669 -2.329 0.546", "H 0.757 0.388 2.664", "H -2.291 1.885 -2.008", "H 1.390 1.506 1.129", "H 0.380 -1.907 -2.281", "H 0.774 -1.875 -0.507", "H 1.205 2.444 2.362"], "the products' complex": ["O 3.353 -1.227 -1.448", "W 2.495 -0.359 -0.196", "O 1.440 -1.478 0.675", "O 3.689 0.442 1.055", "O 1.462 0.872 -0.967", "W -2.370 0.132 -0.548", "O -3.043 1.564 -1.271", "O -3.464 -1.126 -1.030", "O -0.933 -0.265 -1.733", "F -3.047 0.449 1.243", "O -1.219 -1.364 0.776", "O -0.752 1.490 0.441", "H -0.221 -1.389 0.726", "H -0.044 0.146 -1.623", "H -1.442 -1.327 1.719", "H 4.573 0.734 0.774", "H 0.141 1.383 0.018", "H -0.617 1.321 1.387"]}, "run_times": ["search by a learned potential (OrbMol-v2) plus a model of solvation, 5 runs (7 to 18 atoms): 68 to 857 s each on 16 vCPUs (AMD EPYC, Intel Xeon).", "convergence of saddles, with the descents to their ends, by B3LYP-D4 in C-PCM water, in PySCF, 8 runs (18 atoms): 411 to 1,069 s each on 8 vCPUs (AMD EPYC, Intel Xeon).", "relaxation of the lowest candidates by B3LYP-D4 in C-PCM water, in PySCF, 7 runs (11 to 18 atoms): 279 to 675 s each on 8 vCPUs (AMD EPYC, Intel Xeon).", "vibrations by B3LYP-D4 in C-PCM water, in PySCF, 8 runs (11 to 18 atoms): 156 to 911 s each on 16 vCPUs (AMD EPYC, Intel Xeon).", "def2-TZVPD single points in PySCF, in four functionals in SMD water, and in ωB97M-V also in C-PCM and a vacuum, 17 runs (2 to 18 atoms): 11 to 1,290 s each on 4 vCPUs (AMD EPYC, Intel Xeon).", "search by a learned potential (OrbMol-v2) plus a model of solvation, 4 runs (2 to 7 atoms): 11 to 398 s each on 4 vCPUs (AMD EPYC).", "relaxation of the lowest candidates by B3LYP-D4 in C-PCM water, in PySCF, 4 runs (2 to 7 atoms): 12 to 78 s each on 4 vCPUs (AMD EPYC, Intel Xeon).", "vibrations by B3LYP-D4 in C-PCM water, in PySCF, 4 runs (2 to 7 atoms): 7 to 67 s each on 4 vCPUs (AMD EPYC)."]}